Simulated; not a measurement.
{"formula": "MgSe2", "space_group": "Pa-3", "property": "shifts of the vibrations at Γ with pressure", "method": {"name": "harmonic modes at Γ, from force constants by perturbation theory in r²SCAN, in cells with 2% less and more volume, with the shape and atoms relaxed", "program": "The DFT code, with our own scripts for the modes and their slopes", "known_error": "In our tests on 14 insulators without moments, half of 62 measured slopes, all under 10 cm⁻¹ per GPa, were met within 0.4, and nine in ten within 1.1."}, "notes": ["A Grüneisen parameter is −d ln ν/d ln V, and a slope is that times the frequency over the bulk modulus, both at zero pressure and 0 K.", "In our tests, two codes' Grüneisen parameters differed by up to 0.15 for lines above 170 cm⁻¹, and mostly by up to 0.4 for those from 90 to 150, and none under 90 was compared. For a line near 90 cm⁻¹ that pressure softens fast, they were −5.9 and −4.4.", "Polar modes are taken at their transverse frequencies.", "The remaining notes are on the crystal's structure and ground state.", "The gap in r²SCAN is typically 20 to 30% too narrow, by our tests."], "structure": {"cell": {"a": 6.473}, "sites": [["Mg", "4a", 0, 0, 0], ["Se", "8c", 0.394, 0.394, 0.394]], "relaxed_in": "r²SCAN", "starting_structure": "a calculated one from the Materials Project"}, "values": {"highest_mode_slope_cm-1_per_GPa": 2.5, "highest_mode_gruneisen_parameter": 0.5, "least_gruneisen_parameter_of_modes_from_50_cm-1": 0.2, "modes": [{"frequency_cm-1": 82, "symmetry": "Eu", "allowed_in": "neither Raman nor infrared", "gruneisen_parameter": 0.2, "slope_cm-1_per_GPa": 0.2, "kinetic_energy_and_motion": "Se 83%, Mg 17%; shifts Se₂ groups"}, {"frequency_cm-1": 86, "symmetry": "Tu", "allowed_in": "infrared", "gruneisen_parameter": 0.2, "slope_cm-1_per_GPa": 0.3, "kinetic_energy_and_motion": "Se 84%, Mg 16%; shifts Se₂ groups"}, {"frequency_cm-1": 90, "symmetry": "Au", "allowed_in": "neither Raman nor infrared", "gruneisen_parameter": 0.8, "slope_cm-1_per_GPa": 1.3, "kinetic_energy_and_motion": "Se 95%; shifts Se₂ groups"}, {"frequency_cm-1": 112, "symmetry": "Tu", "allowed_in": "infrared", "gruneisen_parameter": 0.2, "slope_cm-1_per_GPa": 0.5, "kinetic_energy_and_motion": "Se 87%; shifts Se₂ groups"}, {"frequency_cm-1": 133, "symmetry": "Tg", "allowed_in": "Raman", "gruneisen_parameter": 1.2, "slope_cm-1_per_GPa": 3.0, "kinetic_energy_and_motion": "Se 100%; turns Se₂ groups"}, {"frequency_cm-1": 153, "symmetry": "Eg", "allowed_in": "Raman", "gruneisen_parameter": 1.1, "slope_cm-1_per_GPa": 3.1, "kinetic_energy_and_motion": "Se 100%; turns Se₂ groups"}, {"frequency_cm-1": 153, "symmetry": "Tg", "allowed_in": "Raman", "gruneisen_parameter": 1.1, "slope_cm-1_per_GPa": 3.2, "kinetic_energy_and_motion": "Se 100%; turns Se₂ groups"}, {"frequency_cm-1": 214, "symmetry": "Tu", "allowed_in": "infrared", "gruneisen_parameter": 2.51, "slope_cm-1_per_GPa": 9.8, "kinetic_energy_and_motion": "Mg 80%, Se 20%; stretches Mg–Se"}, {"frequency_cm-1": 222, "symmetry": "Au", "allowed_in": "neither Raman nor infrared", "gruneisen_parameter": 1.71, "slope_cm-1_per_GPa": 6.9, "kinetic_energy_and_motion": "Mg 95%; stretches Mg–Se"}, {"frequency_cm-1": 232, "symmetry": "Eu", "allowed_in": "neither Raman nor infrared", "gruneisen_parameter": 2.51, "slope_cm-1_per_GPa": 10.6, "kinetic_energy_and_motion": "Mg 83%, Se 17%; stretches Mg–Se"}, {"frequency_cm-1": 233, "symmetry": "Tu", "allowed_in": "infrared", "gruneisen_parameter": 2.36, "slope_cm-1_per_GPa": 10.0, "kinetic_energy_and_motion": "Mg 85%; stretches Mg–Se"}, {"frequency_cm-1": 246, "symmetry": "Tu", "allowed_in": "infrared", "gruneisen_parameter": 1.84, "slope_cm-1_per_GPa": 8.2, "kinetic_energy_and_motion": "Mg 92%; stretches Mg–Se"}, {"frequency_cm-1": 273, "symmetry": "Tg", "allowed_in": "Raman", "gruneisen_parameter": 0.53, "slope_cm-1_per_GPa": 2.6, "kinetic_energy_and_motion": "Se 100%; stretches Se–Se"}, {"frequency_cm-1": 273, "symmetry": "Ag", "allowed_in": "Raman", "gruneisen_parameter": 0.5, "slope_cm-1_per_GPa": 2.5, "kinetic_energy_and_motion": "Se 100%; stretches Se–Se"}], "bulk_modulus_GPa": 55}, "ground_state": {"method": "r²SCAN", "program": "dft", "energy_above_hull_meV_per_atom": 0, "magnetic_order": "none"}, "notes_on_the_results": {"notes": ["A separate calculation of its harmonic spectrum, by frozen waves, found no imaginary mode at its own wavevectors."]}, "run_times": {"this_property": ["r²SCAN relaxation in a fixed cell, 3 runs (12 atoms, 128 k-points): from 12 s (1 step) to 20 s (3 steps) on 4 vCPUs (AMD EPYC), summing to 49 s.", "r²SCAN DFPT Γ-point phonons with their ground state, 3 runs (12 atoms, 54 k-points): 14 to 19 s each on 16 vCPUs (AMD EPYC), summing to 48 s.", "Together these used 16 vCPU-minutes."]}}